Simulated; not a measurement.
{"formula": "Pr3AsS5Cl2", "space_group": "Cc", "property": "orbital make-up of the electronic states", "method": {"name": "r²SCAN, with Löwdin's projections of the states", "program": "our DFT code", "known_error": "In our tests on 61 crystals, our DFT code and VASP agreed within 0.05 eV on a centre and 1 point on a share nine times in ten, but another choice of orbitals often changes a share by 10 to 60% of itself, and typically moves a centre by 0.1 eV, or by 0.3 for an early metal's d and 0.7 for a metal's p."}, "notes": ["Our DFT code projects the states on free atoms' orbitals, made orthogonal by Löwdin's method, and our own script averages over energy, so counts and shares are approximate.", "A shell's centre is the mean energy of the middle 80% of its filled states, over all its element's atoms, and its marks are the means around their 10% and 90% points. Its count includes its share of the bonds, so a formally empty shell has one too.", "Energies are from the valence-band top, and states are counted down to −17 eV. A shell may have gaps between its marks, so its centre is a mean and needn't be a level. Weight in a distant band can pull a mark far out, and the centre too.", "The shares of the highest filled and the lowest empty state are means over any states that are degenerate with them. Those within 0.3 eV can differ, since a flatter band nearby can outweigh that state.", "The rest of the states lies in shells that aren't named, such as most elements' outer s, or in no orbital, as between the atoms. Most metals' empty p shells aren't projected on, so their neighbours' counts and shares take in part of that weight.", "The d shell of Pr is wide enough to take in part of the neighbours' states, so its weight in the filled states can be too high.", "The remaining notes are on the crystal's structure and ground state.", "Pr is calculated as trivalent, with its 4f electrons held in the core, so their moment and levels are left out. Its PAW file is pslibrary's, regenerated with an added f projector that was set by agreement with VASP.", "The gap in r²SCAN is usually too narrow, but the 4f levels that are left out, above all Pr's and Tb's, can really lie inside a wide gap, and make the real one narrower still."], "structure": {"cell": {"a": 22.158, "b": 6.982, "c": 7.1, "beta": 98.95}, "sites": [["Pr", "4a", 0, 0.2025, 0], ["Pr", "4a", 0.1533, 0.208, 0.6494], ["Pr", "4a", 0.2997, 0.2105, 0.1339], ["As", "4a", 0.4536, 0.1902, 0.9435], ["S", "4a", 0.0304, 0.4235, 0.6646], ["S", "4a", 0.0736, 0.0546, 0.3287], ["S", "4a", 0.2295, 0.0553, 0.3947], ["S", "4a", 0.3864, 0.0499, 0.4705], ["S", "4a", 0.4187, 0.4164, 0.1294], ["Cl", "4a", 0.1606, 0.3925, 0.0153], ["Cl", "4a", 0.2845, 0.3993, 0.7682]], "relaxed_in": "r²SCAN", "starting_structure": "a calculated one from the Materials Project"}, "values": {"filled_shells": {"Pr 5d": {"electrons_per_atom": 1.7, "centre_eV": null, "lower_mark_eV": null, "upper_mark_eV": -0.8}, "As 4s": {"electrons_per_atom": 1.7, "centre_eV": -10.23, "lower_mark_eV": -14.3, "upper_mark_eV": -2.4}, "As 4p": {"electrons_per_atom": 2.7, "centre_eV": null, "lower_mark_eV": null, "upper_mark_eV": -1.1}, "S 3p": {"electrons_per_atom": 4.6, "centre_eV": -1.8, "lower_mark_eV": -4.0, "upper_mark_eV": -0.4}, "Cl 3p": {"electrons_per_atom": 5.5, "centre_eV": -2.72, "lower_mark_eV": -3.7, "upper_mark_eV": -1.4}}, "shares_within_0.3_eV_of_the_valence_band_top_percent": {"S 3p": 80, "Pr 5d": 6, "As 4p": 5, "As 4s": 3, "Cl 3p": 2, "the rest": 3}, "shares_within_0.3_eV_of_the_conduction_band_bottom_percent": {"Pr 5d": 39, "S 3p": 24, "As 4p": 18, "As 4s": 8, "Cl 3p": 1, "the rest": 10}, "shares_of_the_highest_filled_state_percent": {"S 3p": 85, "Pr 5d": 6, "Cl 3p": 5, "As 4s": 1, "As 4p": 1, "the rest": 2}, "shares_of_the_lowest_empty_state_percent": {"Pr 5d": 40, "S 3p": 22, "As 4p": 17, "As 4s": 9, "the rest": 11}}, "ground_state": {"method": "r²SCAN", "program": "our DFT code", "energy_above_hull_meV_per_atom": 0, "magnetic_order_without_4f_moments": "none"}, "notes_on_the_results": {"notes": ["Part of Pr 5d lies far down, among the s bands, which pull its lower mark down to −11.3 eV, and can pull its centre too, which comes out at −3.13 eV, so neither is given as a value.", "Part of As 4p lies far down, among the s bands, which pull its lower mark down to −12.0 eV, and can pull its centre too, which comes out at −4.46 eV, so neither is given as a value."]}, "run_times": {"this_property": ["Our DFT code, r²SCAN single point with density of states (22 atoms, 4×4×4 k-mesh, 648-point k-mesh for the density of states): 2.9 min on 16 vCPUs (AMD EPYC)."]}}